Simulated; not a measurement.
{"formula": "RbLa2CuSe4", "space_group": "Cmcm", "property": "band gap", "method": {"name": "HSE06, without phonons or spin–orbit coupling, but for the values that name the coupling", "program": "dft", "known_error": "In our tests on 80 compounds of Cu or Ag, HSE06 missed the measured gap by 0.35 eV on average, and was usually too narrow."}, "notes": ["Coordinates of k are in the reciprocal axes of the conventional cell."], "values": {"band_gap_eV": 1.8, "gap_type": "indirect", "valence_top_at": "Γ", "conduction_bottom_at": "zone-boundary point k = (0, 1, 0)", "least_direct_gap_eV": 1.86, "least_direct_gap_at": "zone-boundary point k = (0, 1, 0)", "band_gap_with_spin_orbit_eV": 1.78}, "structure": {"cell": {"a": 4.286, "b": 14.755, "c": 14.682}, "sites": [["Rb", "4c", 0, 0.1062, 0.25], ["La", "8f", 0, 0.3651, 0.0615], ["Cu", "4c", 0, 0.8376, 0.25], ["Se", "4a", 0, 0, 0], ["Se", "4c", 0, 0.4277, 0.25], ["Se", "8f", 0, 0.2631, 0.6163]], "relaxed_in": "r²SCAN+rVV10", "starting_structure": "a calculated one, made by putting other elements into a structure from the Materials Project or the Crystallography Open Database and relaxing it with the learned potential PET-OMat"}, "ground_state": {"method": "r²SCAN+rVV10", "program": "dft", "energy_above_hull_meV_per_atom": 0, "band_gap_eV": 1.18, "magnetic_order": "none"}, "notes_on_the_results": {"notes": ["The gap with spin–orbit coupling is HSE06's, less the 0.02 eV that the coupling takes from the gap in r²SCAN on this structure."]}, "run_times": {"this_property": ["HSE06 single point with band energies (16 atoms, 40 k-points, bands at 2 k-points): 37 s on 32 vCPUs (AMD EPYC).", "r²SCAN single point, 2 runs (16 atoms): 19 s (24 k-points) and 32 s (80 k-points) on 4 vCPUs (Intel Xeon).", "r²SCAN single point with band energies (16 atoms, 24 k-points, bands at 60 k-points): 21 s on 16 vCPUs (Intel Xeon).", "r²SCAN single point with band energies (16 atoms, 24 k-points, bands at 10 k-points): 13 s on 4 vCPUs (AMD EPYC).", "r²SCAN+SOC single point with band energies (16 atoms, 24 k-points, with a search for the band edges over many further k-points): 53 s on 16 vCPUs (Intel Xeon).", "Together these used 44 vCPU-minutes.", "Of these, the runs added for a study of the band edges with spin–orbit coupling (methods run: r²SCAN, r²SCAN+SOC) used 24 vCPU-minutes.", "A calculation may also rest on runs that weren't added for it."]}}